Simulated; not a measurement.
{"formula": "Mn2O3", "space_group": "Pbca", "property": "electric field gradients and quadrupole couplings", "method": {"name": "r²SCAN+U (U = 1.7 eV on Mn)", "program": "dft", "known_error": "In our tests on 74 crystals, none a known magnet or with a U, 83 quadrupole couplings lay typically 10% from the measured ones, but small ones can be far off, and in four salts with nearly degenerate d orbitals Fe's Mössbauer splittings were mostly 1.6 to 3 times too large."}, "notes": ["The gradients are for atoms at rest. Vzz is the tensor's principal value of largest size. A coupling is the size of eQVzz/h, for the isotope's tabulated quadrupole moment Q (Stone, IAEA, INDC(NDS)-0833, 2021). A site's number counts its element's sites in the structure's order.", "The gradients are those of the magnetic state, whose order, uneven filling of the orbitals or slight distortion can give a site a gradient or an asymmetry that the structure's symmetry forbids. Where it makes a site's atoms differ, the largest is given. An NQR line leaves out the hyperfine field of that order, which would split it.", "The remaining notes are on the crystal's structure and ground state.", "In our tests on oxides, the gap in r²SCAN with a U missed measured ones by 0.5 eV on average, and was about as often too wide as too narrow.", "r²SCAN+U can choose the wrong magnetic order, or give one to a crystal that really has none."], "caution": "Some of these results are doubtful; see the notes after them.", "values": {"sites": {"Mn1": {"Vzz_1e21_V_per_m2": -4.47, "asymmetry": 0.49, "Vzz_axis": "towards a neighbouring O", "isotope": "55Mn", "quadrupole_coupling_size_MHz": 35.7, "highest_NQR_line_MHz": 10.3}, "Mn2": {"Vzz_1e21_V_per_m2": -4.17, "asymmetry": 0.9, "Vzz_axis": "towards a neighbouring O", "isotope": "55Mn", "quadrupole_coupling_size_MHz": 33.3, "highest_NQR_line_MHz": 8.94}, "Mn3": {"Vzz_1e21_V_per_m2": -1.85, "asymmetry": 0.92, "Vzz_axis": "at 46° to its shortest bond (to O)", "isotope": "55Mn", "quadrupole_coupling_size_MHz": 14.8, "highest_NQR_line_MHz": 3.96}, "Mn4": {"Vzz_1e21_V_per_m2": -1.71, "asymmetry": 0.93, "Vzz_axis": "at 36° to its shortest bond (to O)", "isotope": "55Mn", "quadrupole_coupling_size_MHz": 13.6, "highest_NQR_line_MHz": 3.64}, "Mn5": {"Vzz_1e21_V_per_m2": -2.24, "asymmetry": 0.57, "Vzz_axis": "at 33° to its shortest bond (to O)", "isotope": "55Mn", "quadrupole_coupling_size_MHz": 17.8, "highest_NQR_line_MHz": 5.07}, "O1": {"Vzz_1e21_V_per_m2": 4.47, "asymmetry": 0.84, "isotope": "17O", "quadrupole_coupling_size_MHz": 2.77, "highest_NQR_line_MHz": 0.752}, "O2": {"Vzz_1e21_V_per_m2": 4.14, "asymmetry": 0.82, "isotope": "17O", "quadrupole_coupling_size_MHz": 2.56, "highest_NQR_line_MHz": 0.698}, "O3": {"Vzz_1e21_V_per_m2": -4.43, "asymmetry": 0.95, "isotope": "17O", "quadrupole_coupling_size_MHz": 2.74, "highest_NQR_line_MHz": 0.731}, "O4": {"Vzz_1e21_V_per_m2": 3.98, "asymmetry": 0.88, "isotope": "17O", "quadrupole_coupling_size_MHz": 2.47, "highest_NQR_line_MHz": 0.665}, "O5": {"Vzz_1e21_V_per_m2": 4.41, "asymmetry": 0.95, "isotope": "17O", "quadrupole_coupling_size_MHz": 2.73, "highest_NQR_line_MHz": 0.727}, "O6": {"Vzz_1e21_V_per_m2": 4.31, "asymmetry": 0.79, "isotope": "17O", "quadrupole_coupling_size_MHz": 2.67, "highest_NQR_line_MHz": 0.731}}}, "structure": {"cell": {"a": 9.476, "b": 9.482, "c": 9.443}, "sites": [["Mn", "4a", 0, 0, 0], ["Mn", "4b", 0, 0, 0.5], ["Mn", "8c", 0.0091, 0.2472, 0.2157], ["Mn", "8c", 0.2133, 0.0012, 0.7546], ["Mn", "8c", 0.243, 0.7145, 0.0075], ["O", "8c", 0.0781, 0.6261, 0.1491], ["O", "8c", 0.0859, 0.1281, 0.8592], ["O", "8c", 0.1207, 0.646, 0.4204], ["O", "8c", 0.1373, 0.1482, 0.5911], ["O", "8c", 0.1424, 0.5823, 0.8782], ["O", "8c", 0.1533, 0.0866, 0.1367]], "relaxed_in": "r²SCAN+U (U = 1.7 eV on Mn)", "starting_structure": "a measured one from the Crystallography Open Database"}, "ground_state": {"method": "r²SCAN+U", "program": "dft", "energy_above_hull_meV_per_atom": 0, "magnetic_order": "ferromagnetic"}, "notes_on_the_results": {"notes": ["By Löwdin's projections, Mn1's d orbitals hold 5.00 electrons, and dxy + dx²−y² − (dxz + dyz)/2 − dz² is −0.31, with z along the axis of Vzz; Mn2's d orbitals hold 5.00 electrons, and dxy + dx²−y² − (dxz + dyz)/2 − dz² is −0.29, with z along the axis of Vzz; Mn5's d orbitals hold 5.03 electrons, and dxy + dx²−y² − (dxz + dyz)/2 − dz² is +0.13, with z along the axis of Vzz. These counts move charge from anions to cations, so they compare only between sites with like neighbours, and to about 0.03 electron. A positive imbalance makes Vzz more positive, but uneven p orbitals, which aren't counted, often outweigh it.", "Where the asymmetry is near 1, Vzz's sign and axis say little.", "The remaining notes are on the crystal's structure and ground state.", "The gap depends on the magnetic order: on the k-points of the final runs in r²SCAN+U, an order with opposed spins at +9.7 meV per Mn has a gap about 0.4 eV wider than the given order's.", "The electrons with a U may settle in several states, and this is the lowest that a search found in this cell."]}, "run_times": {"this_property": ["r²SCAN+U single point with electric field gradients (80 atoms, 54 k-points, spin-polarised): 7.7 min on 16 vCPUs (Intel Xeon).", "r²SCAN+U single point (80 atoms, 54 k-points, spin-polarised): 6.9 min on 16 vCPUs (AMD EPYC).", "Together these used 3.9 vCPU-hours."]}}